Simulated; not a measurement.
{"formula": "Ti2Pt9Ga", "space_group": "P4/mmm", "property": "electric field gradients and quadrupole couplings", "method": {"name": "r²SCAN", "program": "dft", "known_error": "These runs use's own PAW data, which differ from the ground state's."}, "notes": ["The gradients are for atoms at rest. Vzz is the tensor's principal value of largest size. A coupling is the size of eQVzz/h, for the isotope's tabulated quadrupole moment Q (Stone, IAEA, INDC(NDS)-0833, 2021). A site's number counts its element's sites in the structure's order.", "Spin–orbit coupling is left out, which can move the gradients at and beside Pt. In our tests it moved some heavy elements' by next to nothing, and Bi's in Bi₂Se₃ by over half."], "caution": "Some of these results are doubtful; see the notes after them.", "structure": {"cell": {"a": 3.917, "c": 11.746}, "sites": [["Ti", "2g", 0, 0, 0.3303], ["Pt", "1c", 0.5, 0.5, 0], ["Pt", "2e", 0, 0.5, 0.5], ["Pt", "2h", 0.5, 0.5, 0.3346], ["Pt", "4i", 0, 0.5, 0.1703], ["Ga", "1a", 0, 0, 0]], "relaxed_in": "r²SCAN", "starting_structure": "a calculated one from the Alexandria database"}, "values": {"sites": {"Ti": {"Vzz_1e21_V_per_m2": 0.14, "asymmetry": 0.0, "isotope": "49Ti", "quadrupole_coupling_size_MHz": 0.837, "highest_NQR_line_MHz": 0.179}, "Pt1": {"Vzz_1e21_V_per_m2": -14.4, "asymmetry": 0.0, "Vzz_axis": "along c"}, "Pt2": {"Vzz_1e21_V_per_m2": -6.91, "asymmetry": 0.05, "Vzz_axis": "at right angles to c"}, "Pt3": {"Vzz_1e21_V_per_m2": -7.42, "asymmetry": 0.0, "Vzz_axis": "along c"}, "Pt4": {"Vzz_1e21_V_per_m2": -12.4, "asymmetry": 0.08, "Vzz_axis": "at right angles to c"}, "Ga": {"Vzz_1e21_V_per_m2": 0.69, "asymmetry": 0.0, "isotope": "69Ga", "quadrupole_coupling_size_MHz": 2.85, "highest_NQR_line_MHz": 1.43}}}, "ground_state": {"method": "r²SCAN", "program": "dft", "energy_above_hull_meV_per_atom": 0, "magnetic_order": "none"}, "notes_on_the_results": {"notes": ["By Löwdin's projections in the DFT code, Pt1's d orbitals hold 9.01 electrons, and dxy + dx²−y² − (dxz + dyz)/2 − dz² is +0.04, with z along the axis of Vzz; Pt3's d orbitals hold 8.95 electrons, and dxy + dx²−y² − (dxz + dyz)/2 − dz² is +0.01, with z along the axis of Vzz; Pt4's d orbitals hold 8.97 electrons, and dxy + dx²−y² − (dxz + dyz)/2 − dz² is +0.02, with z along the axis of Vzz. These counts move charge from anions to cations, so they compare only between sites with like neighbours, and to about 0.03 electron. A positive imbalance makes Vzz more positive, but uneven p orbitals, which aren't counted, often outweigh it.", "The gradient at Pt1, Pt2, Pt3 and Pt4 is what is left of large parts that cancel.", "At Ti and Ga, a coarser mesh of k-points may change the gradient by up to a quarter, or by 0.04 × 10²¹ V/m² where it is small.", "We haven't compared a gradient at Pt1, Pt2, Pt3 and Pt4 with measurement, so the known error doesn't cover it."]}, "run_times": {"this_property": ["r²SCAN single point with electric field gradients (12 atoms, 1,024 k-points): 56 s on 4 vCPUs (Intel Xeon).", "r²SCAN single point with electric field gradients on a coarser k-mesh as a check (12 atoms, 486 k-points): 43 s on 4 vCPUs (Intel Xeon).", "r²SCAN single point (12 atoms, 486 k-points): 33 s on 4 vCPUs (AMD EPYC).", "Together these used 8.8 vCPU-minutes."]}}